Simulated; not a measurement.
{"formula": "Fe2Pd5Au5", "space_group": "C2/m", "property": "Mössbauer parameters", "of": {"nucleus": "197Au"}, "method": {"name": "r²SCAN", "program": "dft", "known_error": "Those of linear gold(I) were 11 to 38% too small, and those of square-planar gold(III) up to 1.9 mm/s off, most of all where the measured one is near zero. These runs use the DFT code's usual PAW data, as the ground state did."}, "notes": ["The hyperfine field rests on the calculated magnetic order, leaves out its orbital and dipolar parts, which can be as large, and isn't given as a value. It has hardly been tested at this nucleus, and may be several times off.", "Spin–orbit coupling is left out, which can move the gradients at and beside Au. In our tests it moved some heavy elements' by next to nothing, and Bi's in Bi₂Se₃ by over half.", "The gradients are those of the magnetic state, whose order, uneven filling of the orbitals or slight distortion can give a site a gradient or an asymmetry that the structure's symmetry forbids.", "Where the asymmetry is near 1, the signs and Vzz's axis say little.", "The remaining notes are on the crystal's structure and ground state.", "r²SCAN puts the magnetic metals Cr, Fe and Co too low in energy beside many of their compounds, so one that has been made can seem unstable, most of all where that element is among its competing phases.", "r²SCAN can give a metal moments that are too large, or that the real one lacks, and can choose the wrong order."], "values": {"sites": {"Au1": {"isomer_shift_mm_per_s": null, "quadrupole_splitting_mm_per_s": -1.31, "Vzz_1e21_V_per_m2": -12.3, "asymmetry": 0.19, "Vzz_axis": "at 37° to its shortest bond (to Pd)", "contact_hyperfine_field_T": null}, "Au2": {"isomer_shift_mm_per_s": null, "quadrupole_splitting_mm_per_s": -0.56, "Vzz_1e21_V_per_m2": -4.64, "asymmetry": 0.91, "Vzz_axis": "at 26° to its shortest bond (to Pd)", "contact_hyperfine_field_T": null}, "Au3": {"isomer_shift_mm_per_s": null, "quadrupole_splitting_mm_per_s": -0.85, "Vzz_1e21_V_per_m2": -7.81, "asymmetry": 0.4, "Vzz_axis": "at 40° to its shortest bond (to Au)", "contact_hyperfine_field_T": null}}}, "structure": {"cell": {"a": 11.863, "b": 3.95, "c": 8.915, "beta": 116.04}, "sites": [["Fe", "4i", 0.0868, 0, 0.745], ["Pd", "2a", 0, 0, 0], ["Pd", "4i", 0.1631, 0, 0.4987], ["Pd", "4i", 0.2585, 0, 0.2531], ["Au", "2d", 0, 0.5, 0.5], ["Au", "4i", 0.3337, 0, 0.0001], ["Au", "4i", 0.4173, 0, 0.7475]], "relaxed_in": "r²SCAN", "starting_structure": "a calculated one from the Alexandria database"}, "ground_state": {"method": "r²SCAN", "program": "dft", "energy_above_hull_meV_per_atom": 44, "magnetic_order": "antiferromagnetic"}, "notes_on_the_results": {"notes": ["The parameters are for atoms at rest. Velocities are for the γ ray of 77.3 keV. The splitting has the sign of eQVzz, for the ground level's tabulated quadrupole moment Q of +547 mb (Stone, IAEA, INDC(NDS)-0833, 2021). A site's number counts its element's sites in the structure's order.", "At Au1 the isomer shift comes out as +1.84 mm/s.", "At Au1 the calculation gives a contact hyperfine field of zero.", "At Au2 the isomer shift comes out as +1.15 mm/s.", "At Au2 the calculation gives a contact hyperfine field of size 55.5 T.", "At Au3 the isomer shift comes out as +1.26 mm/s.", "At Au3 the calculation gives a contact hyperfine field of size 26.7 T.", "By Löwdin's projections in the DFT code, Au1's d orbitals hold 9.70 electrons, and dxy + dx²−y² − (dxz + dyz)/2 − dz² is −0.02, with z along the axis of Vzz; Au2's d orbitals hold 9.71 electrons, and dxy + dx²−y² − (dxz + dyz)/2 − dz² is 0.00, with z along the axis of Vzz; Au3's d orbitals hold 9.72 electrons, and dxy + dx²−y² − (dxz + dyz)/2 − dz² is 0.00, with z along the axis of Vzz. These counts move charge from anions to cations, so they compare only between sites with like neighbours, and to about 0.03 electron. A positive imbalance makes Vzz more positive, but uneven p orbitals, which aren't counted, often outweigh it.", "The isomer shift is against a source in Pt, from the density at the nucleus by a straight line that is fitted to the measured shifts of 12 sites. It misses those by nearly a fifth of their range, so the shift isn't given as a value."]}, "run_times": {"this_property": ["r²SCAN single point with electric field gradients (24 atoms, 480 k-points, spin-polarised): 15 min on 16 vCPUs (Intel Xeon).", "r²SCAN single point with electric field gradients on a coarser k-mesh as a check (24 atoms, 264 k-points, spin-polarised): 2.2 min on 16 vCPUs (Intel Xeon).", "r²SCAN single point (24 atoms, 270 k-points, spin-polarised): 4.1 min on 16 vCPUs (Intel Xeon).", "Together these used 5.6 vCPU-hours."]}}